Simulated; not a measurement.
{"formula": "Er5Pd2In4", "space_group": "Pbam", "property": "Bader charges", "method": {"name": "r²SCAN, with Bader's analysis of the density", "program": "our DFT code", "known_error": "In our tests on ten compounds of lanthanides with 4f in the core, our DFT code's charge on the lanthanide was 0.03 to 0.08 e higher than VASP's, and no other element's differed by more."}, "notes": ["Sites are numbered by element in the order of the structure's list, and are given only where an element's atoms differ by 0.05 e or more.", "A Bader charge is not an oxidation state: in a salt it's usually smaller, and in an alloy it also counts how the atoms share the space.", "Our own script averages the atoms' charges, and gives any maximum of the density on a bond between two like atoms of a non-metal or metalloid to those atoms.", "Electrons between the atoms, as in an electride, count as an atom's unless the density has a maximum there.", "The remaining notes are on the crystal's structure and ground state.", "Er is calculated as trivalent, with its 4f electrons held in the core, so their moment and levels are left out. Its PAW file is pslibrary's, regenerated with an added f projector that was set by agreement with VASP."], "structure": {"cell": {"a": 7.961, "b": 18.033, "c": 3.604}, "sites": [["Er", "2a", 0, 0, 0], ["Er", "4g", 0.1178, 0.4167, 0], ["Er", "4g", 0.2453, 0.2197, 0], ["Pd", "4h", 0.0295, 0.3045, 0.5], ["In", "4h", 0.0759, 0.8504, 0.5], ["In", "4h", 0.2089, 0.5681, 0.5]], "relaxed_in": "r²SCAN", "starting_structure": "a calculated one from the Materials Project"}, "values": {"mean_charges_e": {"Er": 1.44, "Pd": -1.58, "In": -1.01}, "charges_of_unlike_sites_e": {"Er1": 1.29, "Er2": 1.39, "Er3": 1.56, "In1": -0.88, "In2": -1.14}, "mean_basin_volumes_Å3": {"Er": 17.6, "Pd": 24.9, "In": 30.3}}, "ground_state": {"method": "r²SCAN", "program": "our DFT code", "energy_above_hull_meV_per_atom": 0, "magnetic_order_without_4f_moments": "none"}, "run_times": {"this_property": ["Our DFT code, r²SCAN single point with Bader charges (22 atoms, 180 k-points): 45 s on 16 vCPUs (AMD EPYC)."]}}